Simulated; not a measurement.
{"material": "amorphous SiO₂/largely crystalline HfO₂ with an oxide layer of Ca", "family": "dipole layers between amorphous silica and largely crystalline hafnia", "design": {"dopant": "Ca", "codopant": null, "share": 50}, "added_cations_1e14_per_cm2": {"Ca": 7.26}, "method": "Learned potentials made this structure. NEP89 quenched the two films, and PET-MAD relaxed them, and then, with every mass set to 25 u, melted the middle of the stack at 5000 K, held it at 3200 K for 4.5 ps, cooled it to 1400 K in 9 ps and then to 100 K, and relaxed it. r²SCAN at 500 eV (PAW, Γ point, dipole correction) then relaxed it for up to 12 steps, towards 0.12 eV/Å. Atoms tagged 0 stayed where the potentials put them, and those tagged 2 moved as one body. The undoped stacks' and crystalline oxides' values were calculated beforehand in the DFT code, with the same PAW files. A threshold shift is the vacuum step of a blank, which is the same stack with a layer of HfO₂, less this stack's.", "check_against_measurements": "This method missed its check: for six elements, differences between mean shifts were 0.32 V off, where 0.25 was allowed and predicting no change gives 0.44. That supports a large change's direction, and not its size. The other quantities are unchecked. No measured shift was compared for Ca.", "limits": "There is no silicon channel, gate metal or fixed charge, and the layer was put at the interface by hand. The potentials have no explicit long-range electrostatics. PET-MAD's energies favour large dipoles more than r²SCAN's do, so it probably exaggerates differences between layers. The slab's free faces can set its gap. The melt's height is fixed by an assumed volume for each oxide, which the added thickness mostly repeats.", "note": "This is one small glass. Its step scatters from glass to glass by 0.6 to 1.2 V, depending on the layer, so only the mean of many is a prediction. A state's shares are as the DFT code divides it among the atoms, and another division would give other shares.", "zero_of_the_shifts": "The blank only adds HfO₂ to HfO₂, which should shift nothing, yet its vacuum step lies 0.26 ± 0.05 V from that of the stack with no layer, for an unknown cause. So the zero of these shifts is unsure by about that much, and those from the blank were mostly more negative than the measured ones.", "threshold_shift_of_all_cells_V": {"mean": -0.842, "standard_error": 0.079, "cells": 128, "mean_from_the_stack_with_no_layer": -0.578}, "r2SCAN": {"vacuum_step_hafnia_less_silica_eV": -0.816, "slab_gap_eV": 4.324, "highest_filled_state_shares": {"Si": 0.01, "O": 0.96, "Hf": 0.02, "Ca": 0.02}, "lowest_empty_state_shares": {"Si": 0.0, "O": 0.4, "Hf": 0.6, "Ca": 0.0}, "threshold_shift_V": -0.878, "largest_force_left_eV_per_angstrom": 0.091, "dopants": {"Ca": {"effective_coordination_number": 4.65, "oxygen_bond_angstrom": 2.342, "share_of_its_oxygens_on_Si": 0.68, "share_of_its_oxygens_on_Hf": 0.46}}, "Si_O_Si_bridges": 39, "oxygens_on_one_Si": 18, "O_O_bonds": 0}, "structure_from_the_learned_potentials": {"cell_angstrom": [10.5, 10.5, 29.0], "elements": "Si O O O O O Si O O O O O Si Si O Si O O O Si O O O Si O Si Si Si O O Si Si O Si Si Si O O O Si Si O Si O O Si O O O O O Si O Si O O O O Si O Si O Si O O O O O O O O O O O O O O O Hf Hf O O O O O Hf Hf Hf Hf O O O O O O O Hf O Hf Hf O Hf O Hf Hf O O O O O Hf O O O O O O Hf O O O Hf O O Hf Hf O Hf O O Hf O Hf Hf O Hf O O O O O O Hf Hf O Ca Ca O Ca Ca O Ca Ca Ca O O O Ca O O", "tags": "1101111100111111100001001000011101100010000010000010101010100010111001111112221212212121112122112122222122211121121221121211111222122122111222111111111111111111", "positions_angstrom": [[10.131, 1.236, 11.899], [10.494, 6.01, 15.512], [5.498, 1.942, 7.985], [5.593, 8.142, 12.064], [2.203, 8.082, 15.778], [3.839, 7.602, 10.067], [2.567, 6.754, 9.62], [1.825, 0.827, 14.878], [8.62, 5.064, 6.886], [3.021, 6.167, 8.192], [3.365, 1.05, 12.733], [4.959, 9.202, 15.016], [4.93, 8.596, 10.659], [6.48, 9.441, 15.513], [4.109, 6.092, 12.796], [0.682, 7.394, 16.013], [8.752, 4.698, 11.752], [2.45, 4.68, 5.983], [6.457, 4.384, 8.214], [3.416, 8.642, 6.447], [3.221, 0.674, 7.625], [8.203, 5.929, 9.44], [1.993, 8.897, 7.242], [6.089, 3.212, 7.163], [2.128, 7.877, 12.577], [8.752, 9.887, 7.508], [2.376, 6.126, 6.677], [6.188, 8.374, 7.997], [5.011, 3.895, 6.16], [3.838, 1.808, 10.125], [2.543, 6.336, 12.434], [4.394, 0.999, 11.45], [9.232, 0.253, 6.208], [8.07, 5.964, 11.099], [2.171, 1.805, 13.631], [0.744, 7.982, 7.769], [3.233, 3.182, 7.978], [9.786, 8.64, 7.68], [1.158, 7.618, 9.33], [7.53, 5.58, 8.002], [8.826, 3.444, 6.787], [0.48, 1.343, 7.826], [0.002, 1.269, 6.266], [3.533, 9.895, 5.416], [2.196, 5.838, 10.883], [3.462, 3.5, 6.379], [7.404, 2.807, 6.315], [4.726, 8.61, 7.38], [8.807, 0.345, 8.827], [3.287, 2.171, 5.472], [6.277, 6.475, 14.087], [3.953, 1.818, 8.527], [8.712, 1.591, 12.572], [2.821, 0.724, 6.019], [1.647, 5.411, 13.371], [9.991, 2.781, 5.859], [5.901, 1.323, 11.824], [9.069, 2.975, 8.329], [5.668, 6.581, 12.637], [6.768, 6.92, 7.579], [9.789, 1.638, 8.886], [0.836, 6.633, 6.839], [1.833, 4.413, 14.637], [7.237, 9.408, 7.334], [4.193, 9.97, 10.926], [10.268, 1.849, 10.377], [8.529, 7.407, 11.69], [3.229, 7.18, 5.766], [1.272, 0.677, 5.505], [6.414, 5.717, 11.47], [10.115, 10.116, 11.882], [6.151, 8.686, 9.589], [8.801, 2.128, 16.208], [0.622, 3.908, 17.547], [8.58, 3.62, 18.205], [10.07, 5.289, 23.535], [2.013, 5.294, 23.574], [7.581, 3.546, 21.766], [9.596, 3.987, 16.206], [0.864, 0.039, 23.155], [9.112, 10.452, 17.861], [10.107, 3.538, 21.577], [2.014, 8.788, 23.574], [5.932, 2.071, 18.631], [4.814, 5.3, 23.516], [10.471, 0.036, 19.385], [3.445, 8.793, 22.039], [10.247, 3.502, 19.451], [2.266, 5.223, 17.973], [3.92, 8.764, 19.781], [4.816, 1.8, 23.517], [1.16, 8.755, 19.628], [10.106, 7.04, 21.578], [4.855, 7.045, 21.557], [8.882, 1.703, 19.837], [6.68, 7.361, 19.011], [8.698, 5.296, 22.062], [10.105, 8.509, 15.586], [8.697, 1.796, 22.061], [0.865, 7.041, 23.156], [7.583, 7.048, 21.766], [6.106, 0.048, 23.149], [4.814, 8.798, 23.513], [2.445, 8.835, 17.98], [0.866, 3.54, 23.156], [2.326, 0.04, 21.756], [4.854, 3.544, 21.561], [3.701, 1.752, 19.982], [8.899, 5.416, 19.946], [3.581, 5.282, 19.912], [6.107, 3.547, 23.149], [9.006, 7.159, 17.952], [5.871, 5.02, 18.802], [7.254, 5.298, 23.579], [0.888, 1.854, 19.299], [2.329, 3.544, 21.759], [10.07, 8.797, 23.533], [7.758, 8.88, 18.121], [2.59, 5.178, 15.869], [2.016, 1.79, 23.574], [3.684, 6.927, 17.817], [6.107, 7.048, 23.146], [6.729, 10.175, 19.205], [0.938, 5.306, 19.573], [4.85, 6.876, 19.464], [7.719, 5.58, 18.255], [2.845, 3.208, 14.092], [3.446, 1.793, 22.042], [7.257, 1.8, 23.584], [7.579, 0.05, 21.767], [4.684, 3.466, 19.383], [7.254, 8.799, 23.58], [3.445, 5.295, 22.041], [4.859, 0.192, 19.364], [2.326, 7.043, 21.754], [8.697, 8.799, 22.06], [9.052, 8.805, 19.918], [1.102, 10.258, 17.6], [3.376, 3.56, 17.92], [4.854, 0.046, 21.56], [10.074, 1.79, 23.53], [10.105, 0.037, 21.575], [10.351, 7.111, 19.479], [7.802, 1.561, 17.956], [0.496, 3.53, 14.871], [7.664, 9.981, 12.233], [8.358, 7.075, 14.907], [0.91, 1.896, 12.634], [2.952, 9.466, 14.09], [9.867, 0.189, 15.503], [6.865, 0.07, 16.651], [7.282, 3.177, 12.178], [2.226, 1.67, 17.263], [4.529, 6.914, 15.615], [7.625, 9.49, 14.359], [1.048, 7.092, 17.657], [6.816, 8.068, 16.429], [0.13, 8.083, 11.489], [7.973, 5.208, 16.283], [3.752, 10.379, 17.74]]}, "structure_after_r2SCAN": {"cell_angstrom": [10.5, 10.5, 29.0], "elements": "Si O O O O O Si O O O O O Si Si O Si O O O Si O O O Si O Si Si Si O O Si Si O Si Si Si O O O Si Si O Si O O Si O O O O O Si O Si O O O O Si O Si O Si O O O O O O O O O O O O O O O Hf Hf O O O O O Hf Hf Hf Hf O O O O O O O Hf O Hf Hf O Hf O Hf Hf O O O O O Hf O O O O O O Hf O O O Hf O O Hf Hf O Hf O O Hf O Hf Hf O Hf O O O O O O Hf Hf O Ca Ca O Ca Ca O Ca Ca Ca O O O Ca O O", "tags": "1101111100111111100001001000011101100010000010000010101010100010111001111112221212212121112122112122222122211121121221121211111222122122111222111111111111111111", "positions_angstrom": [[10.15, 1.089, 11.845], [10.568, 5.676, 15.397], [5.498, 1.942, 7.985], [5.557, 8.053, 12.07], [2.27, 7.772, 15.677], [3.842, 7.505, 10.09], [2.552, 6.708, 9.618], [1.917, 0.591, 14.824], [8.62, 5.064, 6.886], [3.021, 6.167, 8.192], [3.466, 0.852, 12.717], [5.016, 8.888, 14.929], [4.938, 8.505, 10.646], [6.54, 9.143, 15.404], [4.084, 5.975, 12.74], [0.749, 7.067, 15.887], [8.655, 4.583, 11.753], [2.45, 4.68, 5.983], [6.457, 4.384, 8.214], [3.416, 8.642, 6.447], [3.221, 0.674, 7.625], [8.243, 5.899, 9.423], [1.993, 8.897, 7.242], [6.089, 3.212, 7.163], [2.074, 7.7, 12.541], [8.752, 9.887, 7.508], [2.376, 6.126, 6.677], [6.188, 8.374, 7.997], [5.011, 3.895, 6.16], [3.861, 1.771, 10.128], [2.51, 6.167, 12.375], [4.438, 0.887, 11.4], [9.232, 0.253, 6.208], [8.023, 5.86, 11.069], [2.238, 1.582, 13.579], [0.744, 7.982, 7.769], [3.233, 3.182, 7.978], [9.786, 8.64, 7.68], [1.159, 7.596, 9.327], [7.53, 5.58, 8.002], [8.826, 3.444, 6.787], [0.48, 1.343, 7.826], [0.002, 1.269, 6.266], [3.533, 9.895, 5.416], [2.174, 5.711, 10.811], [3.462, 3.5, 6.379], [7.404, 2.807, 6.315], [4.726, 8.61, 7.38], [8.807, 0.345, 8.827], [3.287, 2.171, 5.472], [6.3, 6.215, 13.961], [3.953, 1.818, 8.527], [8.776, 1.441, 12.602], [2.821, 0.724, 6.019], [1.652, 5.179, 13.272], [9.991, 2.781, 5.859], [5.959, 1.175, 11.753], [9.069, 2.975, 8.329], [5.644, 6.453, 12.548], [6.768, 6.92, 7.579], [9.789, 1.638, 8.886], [0.836, 6.633, 6.839], [1.839, 4.177, 14.536], [7.237, 9.408, 7.334], [4.204, 9.892, 10.807], [10.254, 1.835, 10.381], [8.494, 7.276, 11.714], [3.229, 7.18, 5.766], [1.272, 0.677, 5.505], [6.349, 5.676, 11.306], [10.069, 9.978, 11.694], [6.176, 8.607, 9.598], [8.872, 1.777, 16.087], [0.673, 3.563, 17.423], [8.629, 3.283, 18.066], [10.13, 4.932, 23.399], [2.073, 4.938, 23.438], [7.641, 3.19, 21.63], [9.639, 3.639, 16.083], [0.925, -0.318, 23.019], [9.169, 10.103, 17.723], [10.168, 3.182, 21.442], [2.074, 8.431, 23.438], [5.977, 1.731, 18.496], [4.875, 4.944, 23.38], [10.521, -0.31, 19.262], [3.506, 8.437, 21.904], [10.291, 3.158, 19.316], [2.321, 4.885, 17.86], [3.97, 8.415, 19.654], [4.876, 1.443, 23.382], [1.208, 8.406, 19.513], [10.167, 6.684, 21.442], [4.916, 6.689, 21.422], [8.934, 1.357, 19.701], [6.728, 7.017, 18.865], [8.758, 4.94, 21.926], [10.18, 8.176, 15.424], [8.758, 1.44, 21.926], [0.926, 6.684, 23.021], [7.643, 6.692, 21.631], [6.166, -0.308, 23.014], [4.875, 8.441, 23.378], [2.504, 8.49, 17.879], [0.927, 3.183, 23.021], [2.387, -0.316, 21.62], [4.915, 3.187, 21.425], [3.751, 1.404, 19.835], [8.943, 5.063, 19.806], [3.63, 4.933, 19.773], [6.168, 3.191, 23.013], [9.064, 6.804, 17.813], [5.917, 4.683, 18.674], [7.315, 4.942, 23.443], [0.932, 1.509, 19.183], [2.39, 3.187, 21.623], [10.13, 8.44, 23.398], [7.823, 8.531, 18.012], [2.62, 4.907, 15.77], [2.077, 1.433, 23.438], [3.736, 6.595, 17.697], [6.168, 6.691, 23.01], [6.799, 9.856, 19.07], [0.99, 4.964, 19.452], [4.907, 6.524, 19.336], [7.764, 5.236, 18.117], [2.892, 3.011, 13.982], [3.507, 1.436, 21.906], [7.318, 1.443, 23.448], [7.64, -0.307, 21.632], [4.736, 3.118, 19.246], [7.315, 8.443, 23.444], [3.506, 4.939, 21.906], [4.921, -0.153, 19.236], [2.387, 6.687, 21.619], [8.758, 8.442, 21.924], [9.1, 8.454, 19.782], [1.159, 9.919, 17.483], [3.437, 3.231, 17.78], [4.914, -0.31, 21.425], [10.135, 1.434, 23.394], [10.166, -0.32, 21.439], [10.399, 6.759, 19.349], [7.841, 1.211, 17.826], [0.543, 3.221, 14.736], [7.695, 9.836, 12.173], [8.415, 6.772, 14.744], [1.005, 1.605, 12.551], [3.025, 9.222, 14.04], [10.015, -0.132, 15.466], [6.876, -0.221, 16.537], [7.303, 2.987, 12.265], [2.314, 1.33, 17.197], [4.572, 6.621, 15.511], [7.676, 9.222, 14.251], [1.097, 6.765, 17.534], [6.904, 7.763, 16.293], [0.087, 7.93, 11.461], [8.021, 4.868, 16.135], [3.815, 10.021, 17.618]]}, "run_times": ["melt and quench of 2 cells with the learned potential PET-MAD, 64 runs (160 atoms): 2,224 to 5,007 s each on 4 vCPUs (AMD EPYC, Intel Xeon).", "r²SCAN relaxation, 128 runs (160 atoms): 94 to 841 s each on 16 vCPUs (AMD EPYC, Intel Xeon).", "HSE06 single point, 4 runs (160 atoms): 440 to 697 s each on 16 vCPUs (AMD EPYC, Intel Xeon)."]}